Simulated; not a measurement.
{"formula": "InGa2Sn2", "space_group": "P4/mbm", "property": "orbital make-up of the electronic states", "method": {"name": "r²SCAN, with Löwdin's projections of the states", "program": "our DFT code", "known_error": "In our tests on 61 crystals, our DFT code and VASP agreed within 0.05 eV on a centre and 1 point on a share nine times in ten, but another choice of orbitals often changes a share by 10 to 60% of itself, and typically moves a centre by 0.1 eV, or by 0.3 for an early metal's d and 0.7 for a metal's p."}, "notes": ["Our DFT code projects the states on free atoms' orbitals, made orthogonal by Löwdin's method, and our own script averages over energy, so counts and shares are approximate.", "A shell's centre is the mean energy of the middle 80% of its filled states, over all its element's atoms, and its marks are the means around their 10% and 90% points. Its count includes its share of the bonds, so a formally empty shell has one too.", "Energies are from the Fermi level, and states are counted down to −17 eV. A shell may have gaps between its marks, so its centre is a mean and needn't be a level. Weight in a distant band can pull a mark far out, and the centre too.", "Densities of states are of both spins, and are converged to about 5%, except beside narrow peaks and in dips. Those at the Fermi level are averaged over about 0.1 eV, so beside a steep edge they take in its tail.", "The rest of the states lies in shells that aren't named, such as most elements' outer s, or in no orbital, as between the atoms.", "These states are calculated without spin–orbit coupling, which would split In 5p and Sn 5p.", "The remaining notes are on the crystal's structure and ground state.", "r²SCAN puts grey tin, the reference for Sn, about 0.1 eV per atom too far below white tin, the metal (against the real difference in Mehl et al., arXiv:2010.07168). So a metal's formation energy can be about 0.1 eV too high for each Sn atom, as our fit to measured intermetallics also finds, with a wide scatter. That changes its energy above the hull only where elemental Sn is a competing phase."], "structure": {"cell": {"a": 8.46, "c": 3.331}, "sites": [["In", "2a", 0, 0, 0], ["Ga", "4g", 0.1468, 0.6468, 0], ["Sn", "4h", 0.3515, 0.8515, 0.5]], "relaxed_in": "r²SCAN", "starting_structure": "a calculated one from the Alexandria database"}, "values": {"filled_shells": {"In 5s": {"electrons_per_atom": 1.5, "centre_eV": -4.21, "lower_mark_eV": -7.4, "upper_mark_eV": -1.1}, "In 5p": {"electrons_per_atom": 1.5, "centre_eV": -3.56, "lower_mark_eV": -9.1, "upper_mark_eV": -0.5}, "Ga 4s": {"electrons_per_atom": 1.4, "centre_eV": -5.39, "lower_mark_eV": -9.7, "upper_mark_eV": -1.4}, "Ga 4p": {"electrons_per_atom": 1.9, "centre_eV": -4.0, "lower_mark_eV": -9.2, "upper_mark_eV": -0.6}, "Sn 5s": {"electrons_per_atom": 1.5, "centre_eV": -6.54, "lower_mark_eV": -10.2, "upper_mark_eV": -1.9}, "Sn 5p": {"electrons_per_atom": 2.2, "centre_eV": -3.5, "lower_mark_eV": -8.3, "upper_mark_eV": -0.6}}, "states_at_the_fermi_level_per_eV_per_atom": 0.51, "mean_states_per_eV_per_atom_in_ranges_from_the_fermi_level": {"−1.5 to 0 eV": 0.45, "−0.3 to 0 eV": 0.46, "0 to 0.3 eV": 0.48, "0 to 1.5 eV": 0.45}, "shares_at_the_fermi_level_percent": {"Sn 5p": 33, "Ga 4p": 26, "In 5p": 16, "Ga 4s": 9, "Sn 5s": 8, "In 5s": 6, "the rest": 3}, "states_at_the_fermi_level_per_eV_per_atom_of_its_element": {"In 5s": 0.15, "In 5p": 0.41, "Ga 4s": 0.12, "Ga 4p": 0.34, "Sn 5s": 0.099, "Sn 5p": 0.42}}, "ground_state": {"method": "r²SCAN", "program": "our DFT code", "energy_above_hull_meV_per_atom": 172, "magnetic_order": "none"}, "notes_on_the_results": {"notes": ["Within 1.5 eV of the Fermi level the density of states, per eV and atom and averaged over about 0.1 eV, is highest (0.54) at +1.20 eV. Within 1.5 eV of the Fermi level it is lowest (0.36) at +0.60 eV."]}, "run_times": {"this_property": ["Our DFT code, r²SCAN single point with density of states (10 atoms, 275 k-points, 1,280-point k-mesh for the density of states): 29 s on 16 vCPUs (Intel Xeon)."]}}